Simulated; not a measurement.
{"formula": "Sc3RhIn3Ge2", "space_group": "P-62m", "property": "optical response and colour of a metal", "method": {"name": "r²SCAN", "program": "dft", "known_error": "In our tests on 21 metals, its reflectance near 633 nm missed the measured one by 4 percentage points in the median, but by 19 to 28 in copper, TiN and AuAl₂, and in an earlier test by 38 in VN."}, "notes": ["The spectrum is that of independent particles, without local fields or spin–orbit coupling. The free electrons' damping isn't calculated, but taken as 0.1 eV. The transitions between bands are smeared by 0.1 eV, and their lifetimes, which would smooth peaks and dips, are left out.", "A reflectance is a flat surface's at normal incidence, and the colour is that of its mirror reflection in daylight. They and ε are means over polarisations. The film is free-standing and has that mean ε, and the sunlight is AM1.5G. The sphere is far smaller than the wavelength, and a value for a range is a mean over photon energy. The dip is the lowest clear local minimum from 390 to 750 nm, and its place is only rough.", "The lowest plasmon is taken as the first energy at which ε₁ rises through zero with an ε₂ under 2, or under 5 if that zero is sharp. The strongest peak of energy loss can lie far higher. Over 8 eV ε₁ often grazes zero, so the plasmon can be many eV wide, and another zero could have counted. Its energy hasn't been tested against measurement."], "values": {"unscreened_plasma_energy_of_free_electrons_eV": 2.78, "least_unscreened_plasma_energy_over_polarisations_eV": 2.71, "polarisation_of_plasmon_and_onset": "none, as they are those of the mean ε", "lowest_plasmon_eV": 14.24, "interband_onset_eV": null, "reflectance_percent": {"450 nm": 53, "550 nm": 49, "633 nm": 48, "650 nm": 48}, "permittivity_at_633_nm": {"ε1": 12, "ε2": 19}, "dip_in_reflectance": {"wavelength_nm": 660, "reflectance_percent": 48}, "interband_ε2": {"0.5 eV": 11, "0.75 eV": 8.8, "1 eV": 20, "1.25 eV": 20, "1.5 eV": 21, "2 eV": 20, "3 eV": 20, "5 eV": 9.1}, "colour_CIELAB": {"L*": 76, "a*": 0, "b*": -3, "C*": 3}, "sunlight_absorbed_by_an_opaque_piece_percent": 50, "daylight_through_a_10_nm_film_percent": 20, "width_of_hyperbolic_range_eV": 0.0, "absorption_of_a_small_sphere_in_water_um2_per_um3": {"400 to 700 nm": 9.5, "700 to 1350 nm": 3.7}, "mean_interband_ε2_from_800_to_2500_nm": 16}, "structure": {"cell": {"a": 7.063, "c": 4.125}, "sites": [["Sc", "3f", 0.4051, 0, 0], ["Rh", "1a", 0, 0, 0], ["In", "3g", 0.7505, 0, 0.5], ["Ge", "2d", "1/3", "2/3", 0.5]], "relaxed_in": "r²SCAN", "starting_structure": "a calculated one from the Alexandria database"}, "ground_state": {"method": "r²SCAN", "program": "dft", "energy_above_hull_meV_per_atom": 35, "magnetic_order": "none"}, "notes_on_the_results": {"notes": ["The free electrons' plasma energy is 2.78 eV (2.7 across c and 2.9 along c). The mean ε₁ first rises through zero at 0.59 eV, but with an ε₂ of 12 that is too damped to count as a plasmon. The lowest zero that is sharp, or has little loss, is the plasmon at 14.24 eV.", "Up to 8 eV, the mean ε₂ of the transitions between bands has a local peak of 23 at 2.6 eV. It is already over 1 at 0.3 eV, the lowest energy that is looked at, so no onset is given. A clear window, in which it stays under 1 just above the plasmon, is looked for only where the plasmon lies under 5 eV.", "Between 0.5 and 5 eV, a small sphere of it in water absorbs with its most prominent peak at 0.58 eV, where its cross-section for each volume is 5.3 μm² per μm³ and ε is −1.6 + 8.0i. By 5 eV that cross-section has risen further, to 58. The sphere's plasmon needs ε₁ near −3.5 and a small ε₂.", "From 3.22 eV to 3.50 eV, ε₁ is negative for one polarisation and positive for another. But to count as hyperbolic it has to be larger in size than ε₂ in both, and no such range is 0.05 eV wide. Within that stretch it comes nearest at 3.45 eV, where ε is −1.6 + 22i across c and 1.2 + 18i along c."]}, "run_times": {"this_property": ["r²SCAN single point with independent-particle optics (9 atoms, 396 k-points, 133 bands, k·p interpolation between the k-points): 96 s on 4 vCPUs (Intel Xeon)."]}}